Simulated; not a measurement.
{"formula": "CaLa4Sb5", "space_group": "Immm", "property": "plasma frequency and Fermi velocity", "method": {"name": "r²SCAN+rVV10", "program": "The DFT code and BoltzTraP2 26.3.1", "known_error": "In our tests on 28 metals, its plasma frequencies missed the measured ones by 13% in the median and were mostly too high, most of all in the magnets Fe and FeSn, at 1.7 and 2.6 times the measured."}, "notes": ["BoltzTraP2 interpolated the bands from 684 irreducible k-points. The sums over the Fermi surface are at 300 K, without spin–orbit coupling. The plasma frequency is Drude's, unscreened. All electrons are taken to have one mean free path λ, which isn't calculated. Correlations that make electrons heavier are left out."], "structure": {"cell": {"a": 4.61, "b": 6.501, "c": 22.981}, "sites": [["Ca", "2a", 0, 0, 0], ["La", "4i", 0, 0, 0.1984], ["La", "4i", 0, 0, 0.4017], ["Sb", "2d", 0.5, 0, 0.5], ["Sb", "4j", 0.5, 0, 0.1002], ["Sb", "4j", 0.5, 0, 0.3003]], "relaxed_in": "r²SCAN+rVV10", "starting_structure": "a calculated one from the Alexandria database"}, "values": {"plasma_frequency_eV": 2.2, "rms_fermi_velocity_1e5_m_per_s": 3.54, "resistivity_times_mean_free_path_1e-16_ohm_m2": 39.6, "lowest_plasma_frequency_eV": 1.84, "highest_plasma_frequency_eV": 2.39, "resistivity_times_mean_free_path_along_best_axis_1e-16_ohm_m2": 33.3, "resistivity_times_mean_free_path_along_worst_axis_1e-16_ohm_m2": 53.8}, "ground_state": {"method": "r²SCAN+rVV10", "program": "dft", "energy_above_hull_meV_per_atom": 54, "magnetic_order": "none"}, "notes_on_the_results": {"notes": ["The plasma frequency is 2.39 eV along b, 2.34 along a and 1.84 along c, with a root mean square of 2.20. On their own k-mesh, these sums have 0.51 states per eV and atom at the Fermi level.", "The resistivity times λ is 33.3 × 10⁻¹⁶ Ω m² along b, 36.8 along a and 53.8 along c, with a harmonic mean of 39.6.", "The remaining notes are on the crystal's structure and ground state.", "Spin–orbit coupling takes the ground state's density of states at the Fermi level from 0.49 to 0.39 per eV per atom."]}, "run_times": {"this_property": ["r²SCAN+rVV10 single point with band energies, 7 runs (10 atoms, 200 k-points): from 12 s (bands at 48 k-points) to 35 s (bands at 684 k-points) on 16 vCPUs (AMD EPYC), summing to 2.9 min.", "BoltzTraP2, band interpolation and Boltzmann transport, 4 runs (10 atoms): from 3 s (6 bands, 48 irreducible k-points) to 4 s (7 bands, 684 irreducible k-points) on 4 vCPUs (AMD EPYC), summing to 13 s.", "Together these used 47 vCPU-minutes."]}}